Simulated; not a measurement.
{"formula": "HfS2", "space_group": "P-3m1", "property": "a dopant's or impurity's charge states, levels and formation energy", "of": {"defect": "C on Hf's site"}, "series": ["Guests on Hf's site in HfS2 (P-3m1)", "C on Hf's site in different crystals"], "results": {"r²SCAN+rVV10": {"method": {"name": "r²SCAN+rVV10 supercell at one k-point, searched from several starting structures in PBEsol, corrected for its size, and set against HSE06's band edges, with the energies of the states that are stable or nearly so from a larger supercell of 108 atoms at four k-points", "program": "VASP 6.6.1 for the supercells and the alignment of the band edges, and our DFT code for the host's permittivities, gap in HSE06 and competing phases, with our own scripts for the search, the relaxations and the size correction", "known_error": "As it's run here, against 16 measured levels of s and p elements on a site (12 in Si or Ge), this method was 0.09 eV off on average, or 7% of the gap (34% at worst), where guessing mid-gap is 31% off. That passed our mark. It gave no value for 2 more. The tests of the method as it's run here weren't blind: the calculation, and our rules for which values count, were refined after results on those cases had been seen, though nothing was fitted to them. Formation energies were checked only for 8 interstitial 3d metals in Si, and were 0.43 eV (16%) from measured ones on average, and mostly too low.", "formation_energies": "They are VASP's, all lowered by 0.03 eV, which is our DFT code's difference from it on single points at a charge of 0, each with its own elements. That is because VASP's PAW files here are lighter."}, "values": {"host_band_gap_in_HSE06_eV": 1.85, "stable_charges": [2, 0, -2], "further_charges_may_be_stable": true, "transition_levels": [{"charges": "+2/0", "above_valence_band_eV": 0.26, "below_conduction_band_eV": 1.59}, {"charges": "0/-2", "above_valence_band_eV": 1.53, "below_conduction_band_eV": 0.33}], "formation_energy_with_fermi_level_at_valence_band_top_eV": {"+2": 2.97, "+1": 3.81, "0": 3.49, "-1": 5.05, "-2": 6.55}, "formation_energy_with_fermi_level_in_mid_gap_eV": 3.49, "growth_for_these_energies": {"favours_the_defect": "most", "chemical_potentials_from_elements_at_0_K_eV": {"C": 0.0, "Hf": -5.1}, "in_equilibrium_with": ["elemental C", "solid HfS₃ from the Materials Project"]}, "capture_of_a_carrier": {"check_of_the_relaxation_energy": {"method": "r²SCAN+rVV10 in VASP, on its own structures, corrected for each cell's size", "in_the_first_supercell_at_one_k_point_eV": 0.8, "in_108_atoms_with_four_k_points_eV": 0.78}, "charge_before": -2, "captures": "hole", "zero_phonon_line_eV": 1.51, "relaxation_energy_eV": 0.8, "mean_phonon_energy_meV": 33, "huang_rhys_factor": 24.5, "emission_peak_if_radiative_eV": 0.71, "emission_width_at_300_K_eV": 0.51}}, "bader_charges": {"method": "Bader's partition of r²SCAN+rVV10's density in our DFT code, on VASP's structures and spins, in units of e. They are usually much smaller than formal charges.", "by_the_cell's_charge": {"+2": {"guest": -0.51, "atom_that_it_replaces": 2.25, "nearest_neighbours": [{"element": "S", "count": 3, "mean_charge": -0.22, "in_the_perfect_crystal": -1.12}]}, "0": {"guest": -0.42, "atom_that_it_replaces": 2.25, "nearest_neighbours": [{"element": "S", "count": 3, "mean_charge": -0.3, "in_the_perfect_crystal": -1.12}]}, "−2": {"guest": -0.63, "atom_that_it_replaces": 2.25, "nearest_neighbours": [{"element": "S", "count": 3, "mean_charge": -0.5, "in_the_perfect_crystal": -1.12}]}}}, "second_code": {"method": "Our DFT code repeated the stable states in r²SCAN+rVV10 as single points on VASP's structures and spins, with its own PAW files and its own energies of the elements. It then searched each for a lower electronic state, with the spin free and the atoms held. The structures, the band edges, any change in a larger supercell and any hydrogen-like estimate are taken from the first calculation, so those aren't checked.", "levels_above_valence_band": {"(+2/0)": {"VASP_eV": 0.26, "dft_eV": 0.23, "difference_as_percent_of_the_gap": -1.6}, "(0/−2)": {"VASP_eV": 1.53, "dft_eV": 1.52, "difference_as_percent_of_the_gap": -0.7}}, "formation_energy_from_the_elements_in_mid_gap": {"VASP_eV": 8.62, "dft_eV": 8.6, "difference_as_percent": -0.3}, "search_by_charge": {"+2": "It found no state more than 0.05 eV lower.", "0": "It found no state more than 0.05 eV lower.", "−2": "It found no state more than 0.05 eV lower."}}, "g0w0": {"method": "Our DFT code ran G₀W₀ from r²SCAN, without spin–orbit coupling, on the host's own cell, with a k-mesh of 5×5×3, and on the defect's closed shells, with the supercell's 54 sites and one k-point. A closed shell's quasiparticle gives the level with the atoms held, and our own code corrects that for the cell's size, taking its charge as a point. VASP's energy of the relaxation that follows is added where an electron leaves, and subtracted where one arrives. A level that takes several electrons at once is the mean of its steps. These levels weren't converged in the cell's size or checked against measurements, and a d or f level can depend strongly on the functional from which G₀W₀ starts.", "host's_gap_eV": 2.15, "levels": {"(0/−2)": {"r²SCAN+rVV10's_level_as_percent_of_HSE06's_gap": 82, "G₀W₀'s_level_above_its_valence_band_eV": 1.76, "as_percent_of_its_gap": 82, "steps": [{"from_charge": 0, "to_charge": -1, "G₀W₀'s_level_with_the_atoms_held_eV": 2.14, "r²SCAN+rVV10's_relaxation_energy_eV": 0.53, "change_in_a_larger_supercell_eV": 0.21}, {"from_charge": -2, "to_charge": -1, "G₀W₀'s_level_with_the_atoms_held_eV": 1.23, "r²SCAN+rVV10's_relaxation_energy_eV": 0.8, "change_in_a_larger_supercell_eV": -0.33}]}}}}, "HSE06": {"method": {"name": "HSE06 supercell at one k-point, with the atoms relaxed from where r²SCAN+rVV10 left them after a search in PBEsol, and corrected for its size, with r²SCAN+rVV10's changes of energy in a larger supercell of 108 atoms at four k-points", "program": "Our DFT code, after the semilocal runs in VASP 6.6.1, with our own scripts for the search, the relaxations and the size correction", "known_error": "As it's run here, against 18 measured levels of s and p elements on a site (13 in Si or Ge), this method was 0.08 eV off on average, or 9% of the gap (36% at worst), and mostly too high, where guessing mid-gap is 32% off. That passed our mark. The tests of the method as it's run here weren't blind: the calculation, and our rules for which values count, were refined after results on those cases had been seen, though nothing was fitted to them."}, "values": {"host_band_gap_eV": 1.86, "stable_charges": [2, 0, -2], "further_charges_may_be_stable": true, "transition_levels": [{"charges": "+2/0", "above_valence_band_eV": 0.41, "below_conduction_band_eV": 1.45}, {"charges": "0/-2", "above_valence_band_eV": 1.55, "below_conduction_band_eV": 0.31}]}}, "DD-RSH-CAM": {"method": {"name": "DD-RSH-CAM supercell at one k-point, with the atoms relaxed from where r²SCAN+rVV10 left them after a search in PBEsol, and corrected for its size, with r²SCAN+rVV10's changes of energy in a larger supercell of 108 atoms at four k-points", "program": "Our DFT code, after the semilocal runs in VASP 6.6.1, with our own scripts for the search, the relaxations and the size correction", "known_error": "As it's run here, against 16 measured levels of s and p elements on a site (13 in Si or Ge), this method was 0.10 eV off on average, or 10% of the gap (42% at worst), and mostly too high, where guessing mid-gap is 31% off. That passed our mark. It gave no value for 2 more. The tests of the method as it's run here weren't blind: the calculation, and our rules for which values count, were refined after results on those cases had been seen, though nothing was fitted to them."}, "values": {"host_band_gap_eV": 2.07, "stable_charges": [2, 0, -1, -2], "transition_levels": [{"charges": "+2/0", "above_valence_band_eV": 0.56, "below_conduction_band_eV": 1.51}, {"charges": "0/-1", "above_valence_band_eV": 1.68, "below_conduction_band_eV": 0.39}, {"charges": "-1/-2", "above_valence_band_eV": 1.69, "below_conduction_band_eV": 0.37}]}}}, "formation_energy_from_the_elements_in_mid_gap": {"about": "The guest comes from its element at 0 K, and any atom that it replaces returns to its own, so no compound limits their chemical potentials. The Fermi level is in the middle of HSE06's gap, and each method has its own lowest charge there. The elements have r²SCAN's structures and magnetic orders in each method, but for weak moments and moves worth under 0.05 eV, and any change that r²SCAN found in a larger supercell is added in each. Unless it's noted otherwise, the r²SCAN and rev-vdW-DF2 values are VASP's, shifted by our DFT code's difference from it on single points in r²SCAN. The HSE06 value comes from the same code and supercells as its levels, with no dispersion forces. The rev-vdW-DF2 value comes from single points in VASP on r²SCAN's structures and spins, at each charge within 0.5 eV of the lowest in r²SCAN. HSE06's and rev-vdW-DF2's formation energies haven't been checked against measurements. HSE06's value rests on elemental Hf, and a hybrid is poorly suited to a metal with partly filled d bands.", "r²SCAN+rVV10": {"program": "VASP, shifted towards our DFT code", "charge": 0, "energy_eV": 8.6}, "HSE06": {"program": "our DFT code", "charge": 0, "energy_eV": 8.68, "by_charge_with_fermi_level_at_valence_band_top_eV": {"+2": 7.86, "0": 8.68, "−2": 11.78}}, "rev-vdW-DF2": {"program": "VASP, shifted towards our DFT code", "charge": 0, "energy_eV": 7.86}, "agreement": {"on_the_sign": "they agree", "spread_eV": 0.82, "spread_as_percent_of_the_mean_size": 10}}, "explaining_quantities": {"about": "These are for the first supercell, and the charges that came out stable, except those whose energy is only an estimate. Each functional relaxes from the last one's structure, and stops once it's predicted to gain under 8 meV more (16 in r²SCAN, after its first step), so distances may be a few hundredths of an Å off its own minimum, or still the last one's. One k-point can split bonds that should be equal, by as much as 6% for a soft centre in a narrow gap, and so a splitting of that size doesn't show a real distortion. A guest's move off its site may be false too. Orbitals are Kohn–Sham ones at the supercell's one k-point, which misses the band edges, and count from that functional's own valence-band top with no correction for the cell's charge, so they aren't transition levels. The nearest atoms needn't all be bonded.", "host_band_edges_on_r²SCAN+rVV10's_structure_with_the_mean_potentials_aligned": {"r²SCAN+rVV10": {"valence_band_top_eV": 0.0, "conduction_band_bottom_eV": 1.35}, "HSE06": {"valence_band_top_eV": -0.3, "conduction_band_bottom_eV": 1.56}}, "host_static_permittivity_in_r²SCAN_principal_values": [5.4, 35.5, 35.5], "r²SCAN+rVV10": {"moments_and_shares": "within VASP's atomic spheres", "nearest_atoms_of_the_replaced_atom_Å": {"S": [2.54, 2.54, 2.54, 2.54, 2.54, 2.54]}, "by_charge": {"+2": {"nearest_atoms_Å": {"S": [1.73, 1.73, 1.73, 3.04], "Hf": [2.73, 2.91]}, "guest_off_its_site_Å": 1.42, "largest_move_of_a_host_atom_Å": 0.73, "the_cell's_moment_μB": 0, "highest_filled_orbital": {"eV": -0.24, "percent_on_the_guest": 0}, "lowest_empty_orbital": {"eV": 0.45, "percent_on_the_guest": 23}}, "0": {"nearest_atoms_Å": {"S": [1.72, 1.72, 1.73, 3.54, 3.55, 3.56]}, "guest_off_its_site_Å": 1.28, "largest_move_of_a_host_atom_Å": 0.39, "the_cell's_moment_μB": 0, "highest_filled_orbital": {"eV": -0.24, "percent_on_the_guest": 0}, "lowest_empty_orbital": {"eV": 1.34, "percent_on_the_guest": 32}}, "-2": {"nearest_atoms_Å": {"S": [1.79, 1.81, 1.81, 3.17], "Hf": [2.42, 2.45]}, "guest_off_its_site_Å": 1.51, "largest_move_of_a_host_atom_Å": 0.36, "the_cell's_moment_μB": 0, "highest_filled_orbital": {"eV": 1.07, "percent_on_the_guest": 15}, "lowest_empty_orbital": {"eV": 1.36, "percent_on_the_guest": 0}}}}, "HSE06": {"moments_and_shares": "Hirshfeld's and Voronoi's, in our DFT code", "nearest_atoms_of_the_replaced_atom_Å": {"S": [2.54, 2.54, 2.54, 2.54, 2.54, 2.54]}, "by_charge": {"+2": {"nearest_atoms_Å": {"S": [1.72, 1.72, 1.72, 2.98], "Hf": [2.76, 2.93]}, "guest_off_its_site_Å": 1.42, "largest_move_of_a_host_atom_Å": 0.8, "the_cell's_moment_μB": 0, "highest_filled_orbital": {"eV": -0.25, "percent_on_the_guest": 0}, "lowest_empty_orbital": {"eV": 1.0, "percent_on_the_guest": 20}}, "0": {"nearest_atoms_Å": {"S": [1.72, 1.72, 1.72, 3.52, 3.53, 3.54]}, "guest_off_its_site_Å": 1.26, "largest_move_of_a_host_atom_Å": 0.39, "the_cell's_moment_μB": 0, "highest_filled_orbital": {"eV": -0.25, "percent_on_the_guest": 1}, "lowest_empty_orbital": {"eV": 1.92, "percent_on_the_guest": 29}}, "-2": {"nearest_atoms_Å": {"S": [1.79, 1.81, 1.81, 3.17], "Hf": [2.41, 2.43]}, "guest_off_its_site_Å": 1.53, "largest_move_of_a_host_atom_Å": 0.35, "the_cell's_moment_μB": 0, "highest_filled_orbital": {"eV": 1.09, "percent_on_the_guest": 17}, "lowest_empty_orbital": {"eV": 1.87, "percent_on_the_guest": 0}}}}, "DD-RSH-CAM": {"moments_and_shares": "Hirshfeld's and Voronoi's, in our DFT code", "nearest_atoms_of_the_replaced_atom_Å": {"S": [2.54, 2.54, 2.54, 2.54, 2.54, 2.54]}, "by_charge": {"+2": {"nearest_atoms_Å": {"S": [1.72, 1.72, 1.72, 2.97], "Hf": [2.77, 2.93]}, "guest_off_its_site_Å": 1.41, "largest_move_of_a_host_atom_Å": 0.81, "the_cell's_moment_μB": 0, "highest_filled_orbital": {"eV": -0.26, "percent_on_the_guest": 0}, "lowest_empty_orbital": {"eV": 1.25, "percent_on_the_guest": 18}}, "0": {"nearest_atoms_Å": {"S": [1.72, 1.72, 1.72, 3.52, 3.53, 3.54]}, "guest_off_its_site_Å": 1.25, "largest_move_of_a_host_atom_Å": 0.39, "the_cell's_moment_μB": 0, "highest_filled_orbital": {"eV": -0.24, "percent_on_the_guest": 1}, "lowest_empty_orbital": {"eV": 2.18, "percent_on_the_guest": 27}}, "-1": {"nearest_atoms_Å": {"S": [1.75, 1.76, 1.76, 3.29], "Hf": [2.8, 2.82]}, "guest_off_its_site_Å": 1.25, "largest_move_of_a_host_atom_Å": 0.35, "the_cell's_moment_μB": 1, "moment_on_the_guest_μB": 0.36, "highest_filled_orbital": {"eV": 1.23, "percent_on_the_guest": 26}, "lowest_empty_orbital": {"eV": 2.22, "percent_on_the_guest": 0}}, "-2": {"nearest_atoms_Å": {"S": [1.79, 1.81, 1.81, 3.18], "Hf": [2.41, 2.43]}, "guest_off_its_site_Å": 1.53, "largest_move_of_a_host_atom_Å": 0.36, "the_cell's_moment_μB": 0, "highest_filled_orbital": {"eV": 1.1, "percent_on_the_guest": 17}, "lowest_empty_orbital": {"eV": 2.09, "percent_on_the_guest": 0}}}}}, "structure": {"host": {"relaxed_in": "r²SCAN+rVV10", "relaxed_by": "our DFT code", "cell": {"a": 3.63, "c": 5.88}, "sites": [["Hf", "1a", 0, 0, 0], ["S", "2d", "1/3", "2/3", 0.2446]], "starting_structure": "a calculated one from the Materials Project"}, "defect_in_r²SCAN+rVV10": {"supercell_vectors_Å": [[10.891, 0.0, 0.0], [5.446, 9.432, 0.0], [0.0, 0.0, 11.76]], "the_16_nearest_atoms_from_the_guest_by_charge_Å": {"+2": [["S", 1.45, 0.08, 0.94], ["S", -1.5, 0.28, 0.82], ["S", 0.04, -0.59, -1.63], ["Hf", -1.84, -1.96, -0.5], ["Hf", 1.96, -2.1, -0.47], ["S", 0.29, 3.02, 0.23], ["S", 1.32, 2.34, -1.52], ["S", 0.02, -3.03, 0.9], ["S", -2.04, 2.34, -2.34], ["S", 0.0, -0.83, 3.84], ["Hf", -3.61, 1.32, -0.87], ["Hf", 3.68, 1.31, -0.53], ["S", 3.54, -0.79, -1.95], ["S", -3.55, -0.9, -2.03], ["S", -1.66, -3.89, -2.07], ["Hf", -1.77, 4.26, -0.94]], "0": [["S", 0.0, 1.72, 0.1], ["S", 1.49, -0.87, 0.1], ["S", -1.49, -0.86, 0.1], ["S", 1.92, 1.1, -2.76], ["S", -1.93, 1.1, -2.77], ["S", -0.01, -2.23, -2.77], ["S", 1.81, 1.03, 3.18], ["S", -1.81, 1.03, 3.18], ["S", 0.0, -2.1, 3.18], ["Hf", -1.89, 3.07, -1.4], ["Hf", -3.61, 0.08, -1.38], ["Hf", 1.72, -3.17, -1.4], ["Hf", 1.88, 3.08, -1.4], ["Hf", -1.73, -3.17, -1.38], ["Hf", 3.61, 0.08, -1.39], ["S", 3.62, 2.09, 0.17]], "-2": [["S", 0.34, 0.18, -1.75], ["S", -1.19, 1.06, 0.87], ["S", 0.33, -1.55, 0.87], ["Hf", 0.66, 2.31, -0.29], ["Hf", 2.36, -0.61, -0.29], ["S", 2.57, 1.47, 1.12], ["S", -3.19, 0.33, -1.95], ["S", -1.31, -2.95, -1.96], ["S", -3.19, -1.85, 1.05], ["Hf", -3.06, 2.29, -0.6], ["Hf", 0.46, -3.8, -0.61], ["S", -1.17, 3.44, -1.81], ["S", 2.41, -2.74, -1.81], ["S", 0.56, 0.31, 4.04], ["S", 2.35, 3.42, -1.82], ["S", 4.14, 0.31, -1.82]]}}}, "notes": {"on all the methods": ["Charges from +2 to −2 were calculated, in a supercell of 54 atoms whose images lie 10.9 Å apart. There, at one mean-value k-point, away from Γ, VASP relaxed 98 defect structures with PBEsol, and then, with r²SCAN+rVV10, the best at each charge that the defect held. A relaxation stops, often at its first step in the second functional, once it is predicted to gain under 4 meV more in the first or 8 meV in the second (16 after its first step), and that gain is counted. One that runs out of steps may have up to 50 meV left. The size correction (after Kumagai and Oba) uses a static permittivity of 5 to 36 by axis. Of the structures in PBEsol, 60 began from random distortions, at charges of +2, +1, 0, −1 and −2, and 16 of these came to no usable end. Where PBEsol left other forms near the best there, the lowest few were relaxed in r²SCAN+rVV10 too. Last, six in PBEsol began from the best structure of a nearby charge. That stage, with its finds carried to nearby charges, lowered the first supercell's own state by 0.10 eV at +1 and 0.08 eV at 0. Since the first supercell's size can decide between close structures, one more of them, at a charge of 0, was relaxed in r²SCAN+rVV10 in a larger one too. So was one that came of relaxing a winner's structure at a nearby charge in the first supercell, at a charge of −1. For the charge 0 such a structure lies 0.29 eV (15% of HSE06's gap) below the earlier choice there, and 0.19 eV above it in the first supercell. It takes that one's place in both cells. A structure that was replaced didn't go on to the hybrids, in which it could be the lower.", "An electron that might trap itself beside it wasn't sought.", "This C has no valence electron left to give once the defect's charge is 0, so at +2 the further holes are on the host's atoms.", "Only the nearest neighbours are listed, so longer bonds may be left out.", "Every value leaves out spin–orbit coupling, which in r²SCAN+rVV10 hardly changes the host's gap.", "The host was relaxed with its symmetry kept. On a coarser k-mesh that both codes took, VASP's gap with the supercell's PAW files differs from our DFT code's in HSE06 by −0.019 eV (−1.0%), and in DD-RSH-CAM by −0.070 eV (−3.4%). The conduction-band bottom is set by our DFT code's gap, so depths below it from VASP's cells would change by as much against VASP's own.", "DD-RSH-CAM's share of exact exchange comes from the electronic permittivity in r²SCAN, and wasn't made self-consistent. Fitted to the screening in the random-phase approximation on r²SCAN's bands, its inverse range is 1.31 Å⁻¹.", "The search can still miss a lower structure. In 91 settled defects of a random sample, twelve further random starting structures at each charge that they held lowered the least energy at some Fermi level by over 0.1 eV in 11, in r²SCAN's first supercell. The median of those falls was 0.4 eV (17% of the gap), and the largest 1.9 eV. Counting unstable charges too, 27 of 424 states fell by over 0.1 eV. This record's values include no such further random structures.", "At a charge of +1 and 0, the stage with random starts replaced the search's earlier state, for a gain of under 0.5 eV. That earlier state may not have gone on to any larger supercell or hybrid, where it could be the lower. ", "To scale any error here, 0.1 eV is 5.4% of this crystal's gap in HSE06. The tests and other runs of ours that the methods' notes cite mostly used earlier builds of the programs."], "on r²SCAN+rVV10": ["Aligned by the mean electrostatic potential, HSE06's valence-band top lies 0.30 eV below r²SCAN+rVV10's, and its conduction-band bottom 0.20 eV above r²SCAN+rVV10's, whose gap is 1.35 eV with the supercell's settings. Unless it is said below, a deep level stays put while those edges move, so its depth changes by that edge's shift.", "With r²SCAN+rVV10, VASP also relaxed the states that are stable or nearly so in a larger supercell, of 108 atoms whose images lie 13.9 Å apart, and corrected them likewise. That changed their energies by −0.33 eV at +2, +0.31 eV at +1, +0.05 eV at +1 with the hole trapped, −0.14 eV at 0, +0.06 eV at −1 and −0.27 eV at −2. In that cell they and the perfect crystal were last relaxed with four k-points in place of one, which by itself changed their energies by up to 0.01 eV, except that a state with a trapped or a widely spread carrier kept one, and takes that change from a state without it. In the larger cell the hole gains nothing by trapping itself. The results include those changes, while the structures and the relaxation that follows a capture are the first cell's. Any other charge takes the change of the nearest one that was repeated without a trapped carrier, or of that one's earlier structure where the larger cell chose another. Counting from the valence-band top, and with the structures that the larger cell chose, the first cell alone gave (+2/0) at 0.17 eV; (0/−1) at 1.35 eV; (−1/−2) at 1.83 eV. A still larger cell might move the formation energy by up to as much again, either way.", "The level (+2/0) takes more than one electron at once (negative U), and there the charge +1 lies 0.58 eV higher. The level (0/−2) takes more than one electron at once, but there the charge −1 lies 0.02 eV higher, so near that a negative U isn't shown.", "At a charge of 0, it has 3 S at 1.72 Å, where Hf had 6 S at 2.54 Å (of which 3 S are now 3.55 Å away), and lies 1.3 Å off the site. At a charge of +2, it has 3 S at 1.73 Å, where Hf had 6 S at 2.54 Å (of which 3 S are now 3.04 to 3.88 Å away), and lies 1.4 Å off the site, and 2 S atoms have moved 0.7 Å towards the defect's site, and two S have formed a bond of 2.14 Å. At a charge of −2, it has 3 S at 1.81 Å, where Hf had 6 S at 2.54 Å (of which 3 S are now 3.75 to 3.84 Å away), and lies 1.5 Å off the site.", "At a charge of −2 the defect can capture a hole from the valence-band top, which frees 1.51 eV. The atoms then move, by 4.1 amu^½ Å in mass-weighted distance, and give 0.80 eV to phonons, so the emission peaks at 0.71 eV. Of that relaxation, 0.21 eV is the correction for the cell's size, mostly for the ions' polarisation beyond it. The motion and its forces are only those within the cell. By the forces that set off that motion, the phonons' mean energy is 33 meV, and so the Huang–Rhys factor is 24. That makes the band 0.38 eV wide at half its height in the cold, and 0.51 eV at 300 K. The two states' parabolas cross 0.16 eV up, which is the classical barrier to capture without light. Any error in HSE06's gap passes into these energies. This capture is at the level (−1/−2), 1.51 eV above the valence-band top and 0.35 eV below the conduction-band bottom. That isn't among the levels above, since the state at a charge of −1 misses being stable by 0.02 eV where it comes nearest. In that state, with one unpaired electron and 49% of the atoms' spin on one C, it has 3 S at 1.76 Å, where Hf had 6 S at 2.54 Å (of which 3 S are now 3.55 to 3.58 Å away), and lies 1.3 Å off the site. Stiff modes rule the phonons' mean energy, so the Huang–Rhys factor is a lower bound. In our tests of an earlier version of this method in GaN, emission peaks were 0.15 to 0.9 eV too low, or 4 to 26% of its gap.", "That near the valence-band top, and at so high a charge, (+2/0) may not lie in the gap at all, given the error of the correction for the cell's size.", "The level (+2/0) lies inside r²SCAN's own valence band, and would leave the gap if it moved with that edge to HSE06's.", "The chemical potentials rest on energies at 0 K in r²SCAN+rVV10, by our DFT code, of the elements, the host and any competing phases, each relaxed within its symmetry and searched for lower magnetic states in small cells. Those phases were picked from lists of known and predicted crystals by earlier calculations and learned potentials' estimates, so one may have been missed. Unmeasured cells that seem to be only the host with a little of the guest weren't counted."], "on HSE06": ["Our DFT code then relaxed the perfect cell and six of the defect's structures in HSE06, on the same lattice but without dispersion forces. The perfect cell's atoms moved by up to 0.01 Å, which gained 0.01 eV, and the defect's structures were given the same moves beforehand. The valence-band top and the gap of 1.86 eV are HSE06's by our DFT code for the crystal's own cell, whose atoms were relaxed likewise, but on a k-mesh and with its symmetry kept. That widened the gap by 0.01 eV.", "At each structure's end our DFT code searched for a lower electronic state, with the net spin free. The atoms were held in that search, so it can miss a state that is lower only once they have moved. For the states that count it found none more than 0.03 eV lower.", "With r²SCAN+rVV10, VASP also relaxed the states that are stable or nearly so in a larger supercell, of 108 atoms whose images lie 13.9 Å apart, and corrected them likewise. That changed their energies by −0.33 eV at +2, +0.31 eV at +1, −0.14 eV at 0, +0.06 eV at −1 and −0.27 eV at −2. In that cell they and the perfect crystal were last relaxed with four k-points in place of one, which by itself changed their energies by up to 0.01 eV, except that a state with a trapped or a widely spread carrier kept one, and takes that change from a state without it. In the larger cell the hole gains nothing by trapping itself. HSE06 wasn't run in that cell, and its energies at those charges are given the same changes. Any other charge takes the change of the nearest one that was repeated without a trapped carrier, or of that one's earlier structure where the larger cell chose another. Where its own hole is spread and not trapped, that state takes the change of the one without it.", "As the Fermi level rises through the gap, the defect's charge goes from +2 to 0, then −2. (+2/0) lies 0.41 eV above the valence-band top and 1.45 eV below the conduction-band bottom. It takes more than one electron at once (negative U), and there the charge +1 lies 0.49 eV higher. (0/−2) lies 1.55 eV above the valence-band top and 0.31 eV below the conduction-band bottom. It takes more than one electron at once, but there the charge −1 lies 0.01 eV higher, so near that a negative U isn't shown.", "Counting from the valence-band top, the study from r²SCAN+rVV10's energies, in HSE06's gap of 1.85 eV on r²SCAN's structure, has (+2/0) at 0.26 eV; (0/−2) at 1.53 eV.", "At a charge of 0, it has 3 S at 1.72 Å, where Hf had 6 S at 2.55 Å (of which 3 S are now 3.53 Å away), and lies 1.3 Å off the site. At a charge of +2, it has 3 S at 1.72 Å, where Hf had 6 S at 2.55 Å (of which 3 S are now 2.98 to 3.88 Å away), and lies 1.4 Å off the site, and 2 S atoms have moved 0.7 to 0.8 Å towards the defect's site, and two S have formed a bond of 2.12 Å. At a charge of −2, it has 3 S at 1.81 Å, where Hf had 6 S at 2.55 Å (of which 3 S are now 3.78 to 3.86 Å away), and lies 1.5 Å off the site.", "The defect's own relaxation in HSE06 gained 0.04 eV at +2, 0.06 eV at +1, 0.03 eV at 0, 0.03 eV at −1 and 0.02 eV at −2.", "The following capture's numbers are only for information, and aren't settled, since one of its two states isn't counted as stable. At a charge of +2 the defect can capture an electron from the conduction-band bottom, which frees 0.96 eV. Its luminescence isn't settled, since in one parabola the forces would account for under half of the relaxation within the cell (as where a bond forms or breaks, or more rarely where one k-point sets the two states' unlike orientations apart in energy), so these numbers are only for information. The atoms then move, by 9.6 amu^½ Å in mass-weighted distance, and give 0.86 eV to phonons, so the emission peaks at 0.10 eV. Of that relaxation, 0.26 eV is the correction for the cell's size, mostly for the ions' polarisation beyond it. The motion and its forces are only those within the cell. Any error in HSE06's gap passes into these energies. So this capture's relaxation probably includes a step from one well to another, which one pair of parabolas doesn't describe, and no phonon energy, Huang–Rhys factor, barrier or width is given. The two charges' structures weren't found in matching places and orientations, and copies that are alike in the crystal can differ in energy in this supercell at its one k-point. So the final state was relaxed again from its copy nearest the initial structure, and ended 0.16 eV higher. The relaxation above is to the state as first found, and is unsure by at least that difference, which is 19% of it. This capture is at the level (+2/+1), 0.90 eV above the valence-band top and 0.96 eV below the conduction-band bottom. That isn't among the levels above, since the state at a charge of +1 misses being stable by 0.49 eV where it comes nearest. In that state, with one unpaired electron and 57% of the atoms' spin on one S, it has 3 S at 1.72 Å, where Hf had 6 S at 2.55 Å (of which 3 S are now 3.48 to 3.57 Å away), and lies 1.3 Å off the site."], "on DD-RSH-CAM": ["Our DFT code then relaxed the perfect cell and six of the defect's structures in DD-RSH-CAM, on the same lattice but without dispersion forces. The perfect cell's atoms moved by up to 0.01 Å, which gained 0.02 eV, and the defect's structures were given the same moves beforehand. The valence-band top and the gap of 2.07 eV are DD-RSH-CAM's by our DFT code for the crystal's own cell, whose atoms were relaxed likewise, but on a k-mesh and with its symmetry kept. That hardly changed the gap. DD-RSH-CAM's share of exact exchange falls from 100% at short range to 13% at long range, which is the inverse of the crystal's electronic permittivity, and is half way between at 0.4 Å. Where a band edge is made of d levels whose shell isn't full, DD-RSH-CAM's gap can be far too wide: by 1 to 3 eV in the monoxides from MnO to NiO (Liu et al., 2020, J. Phys.: Condens. Matter 32, 015502). In our tests it is 0.7 eV too wide in TiO₂, whose shell is empty, and in LiCoO₂, whose cobalt has no moment, it is 6.5 eV where HSE06 gives 4.2.", "At each structure's end our DFT code searched for a lower electronic state, with the net spin free. The atoms were held in that search, so it can miss a state that is lower only once they have moved. For the states that count it found none more than 0.03 eV lower.", "With r²SCAN+rVV10, VASP also relaxed the states that are stable or nearly so in a larger supercell, of 108 atoms whose images lie 13.9 Å apart, and corrected them likewise. That changed their energies by −0.33 eV at +2, +0.31 eV at +1, −0.14 eV at 0, +0.06 eV at −1 and −0.27 eV at −2. In that cell they and the perfect crystal were last relaxed with four k-points in place of one, which by itself changed their energies by up to 0.01 eV, except that a state with a trapped or a widely spread carrier kept one, and takes that change from a state without it. In the larger cell the hole gains nothing by trapping itself. DD-RSH-CAM wasn't run in that cell, and its energies at those charges are given the same changes. Any other charge takes the change of the nearest one that was repeated without a trapped carrier, or of that one's earlier structure where the larger cell chose another. Where its own hole is spread and not trapped, that state takes the change of the one without it.", "As the Fermi level rises through the gap, the defect's charge goes from +2 to 0, then −1, then −2. (+2/0) lies 0.56 eV above the valence-band top and 1.51 eV below the conduction-band bottom. It takes more than one electron at once (negative U), and there the charge +1 lies 0.47 eV higher. (0/−1) lies 1.68 eV above the valence-band top and 0.39 eV below the conduction-band bottom. (−1/−2) lies 1.69 eV above the valence-band top and 0.37 eV below the conduction-band bottom.", "Counting from the valence-band top, the study from r²SCAN+rVV10's energies, in HSE06's gap of 1.9 eV, has (+2/0) at 0.26 eV; (0/−2) at 1.53 eV. That puts (+2/0) 1.59 eV and (0/−2) 0.32 eV below HSE06's conduction-band bottom.", "At a charge of 0, it has 3 S at 1.72 Å, where Hf had 6 S at 2.55 Å (of which 3 S are now 3.53 Å away), and lies 1.3 Å off the site. At a charge of −1, with one unpaired electron and 36% of the atoms' spin on one C, it has 3 S at 1.76 Å, where Hf had 6 S at 2.55 Å (of which 3 S are now 3.55 Å away), and lies 1.3 Å off the site. At a charge of +2, it has 3 S at 1.72 Å, where Hf had 6 S at 2.55 Å (of which 3 S are now 2.97 to 3.89 Å away), and lies 1.4 Å off the site, and 2 S atoms have moved 0.7 to 0.8 Å towards the defect's site, and two S have formed a bond of 2.11 Å. At a charge of −2, it has 3 S at 1.80 Å, where Hf had 6 S at 2.55 Å (of which 3 S are now 3.78 to 3.86 Å away), and lies 1.5 Å off the site.", "The defect's own relaxation in DD-RSH-CAM gained 0.04 eV at +2, 0.06 eV at +1, 0.02 eV at 0, 0.03 eV at −1 and 0.02 eV at −2.", "The following capture's numbers are only for information, and aren't settled, since one of its two states isn't counted as stable. At a charge of +2 the defect can capture an electron from the conduction-band bottom, which frees 1.04 eV. Its luminescence isn't settled, since in one parabola the forces would account for under half of the relaxation within the cell (as where a bond forms or breaks, or more rarely where one k-point sets the two states' unlike orientations apart in energy), so these numbers are only for information. The atoms then move, by 9.8 amu^½ Å in mass-weighted distance, and give 0.88 eV to phonons, so the emission peaks at 0.16 eV. Of that relaxation, 0.25 eV is the correction for the cell's size, mostly for the ions' polarisation beyond it. The motion and its forces are only those within the cell. Any error in DD-RSH-CAM's gap passes into these energies. So this capture's relaxation probably includes a step from one well to another, which one pair of parabolas doesn't describe, and no phonon energy, Huang–Rhys factor, barrier or width is given. The two charges' structures weren't found in matching places and orientations, and copies that are alike in the crystal can differ in energy in this supercell at its one k-point. So the final state was relaxed again from its copy nearest the initial structure, and ended 0.16 eV higher. The relaxation above is to the state as first found, and is unsure by at least that difference, which is 18% of it. This capture is at the level (+2/+1), 1.02 eV above the valence-band top and 1.04 eV below the conduction-band bottom. That isn't among the levels above, since the state at a charge of +1 misses being stable by 0.47 eV where it comes nearest. In that state, with one unpaired electron and 58% of the atoms' spin on one S, it has 3 S at 1.71 Å, where Hf had 6 S at 2.55 Å (of which 3 S are now 3.47 to 3.56 Å away), and lies 1.3 Å off the site.", "The charge −1 is stable by only 0.01 eV, which is within this method's error, so it may not be stable at all."]}, "run_times": ["HSE06 single point, with a search for lower states, in our DFT code, 2 runs (54 atoms): 578 to 846 s each on 8 vCPUs (AMD EPYC, Intel Xeon).", "HSE06 relaxation, with a search for lower states, in our DFT code, 8 runs (54 atoms): 204 to 3,269 s each on 8 vCPUs (AMD EPYC, Intel Xeon).", "HSE06 band edges of the host in our DFT code, 2 runs (3 atoms): 14 to 30 s each on 16 vCPUs (Intel Xeon).", "HSE06 relaxation of the host's own cell in our DFT code (3 atoms): 13 s on 8 vCPUs (Intel Xeon).", "DD-RSH-CAM single point, with a search for lower states, in our DFT code, 2 runs (54 atoms): 1,031 to 1,898 s each on 8 vCPUs (Intel Xeon).", "DD-RSH-CAM relaxation, with a search for lower states, in our DFT code, 8 runs (54 atoms): 452 to 5,571 s each on 8 vCPUs (AMD EPYC, Intel Xeon).", "DD-RSH-CAM band edges of the host in our DFT code, 2 runs (3 atoms): 13 to 16 s each on 16 vCPUs (AMD EPYC, Intel Xeon).", "DD-RSH-CAM relaxation of the host's own cell in our DFT code (3 atoms): 11 s on 8 vCPUs (AMD EPYC).", "HSE06 single point of a reference in our DFT code, 2 runs (2 to 4 atoms): 16 to 30 s each on 8 vCPUs (AMD EPYC).", "r²SCAN+rVV10 single point, with a search for lower states, in our DFT code, 4 runs (54 atoms): 68 to 150 s each on 8 vCPUs (AMD EPYC, Intel Xeon).", "r²SCAN+rVV10 single point of a reference in our DFT code, 2 runs (2 to 4 atoms): 4 to 6 s each on 8 vCPUs (AMD EPYC).", "G₀W₀ of the host in our DFT code (3 atoms): 38 s on 16 vCPUs (Intel Xeon).", "G₀W₀ of a doped supercell in our DFT code, 2 runs (54 atoms): 220 to 225 s each on 16 vCPUs (Intel Xeon)."]}